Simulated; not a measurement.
{"formula": "Ca3Fe2Si3O12", "space_group": "Ia-3d", "property": "the elastic constants, and the bulk, shear and Young's moduli", "method": {"name": "small strains, starting from the crystal as relaxed in optB88-vdW", "program": "VASP 6.6.1", "run_in": "optB88-vdW", "as_run": ["VASP strained the relaxed crystal, in optB88-vdW."], "in_general": "The cell is strained slightly along each independent direction, its atoms are relaxed, and the elastic constants are read from the stresses, in the ground state's own method and magnetic order. The moduli are Hill's means for a dense polycrystal at 0 K. They say how a perfect crystal gives at first, and nothing of when it yields or breaks. Our DFT code, VASP or ABINIT gives the forces and stresses, and our own scripts fit the constants to them. Outside our DFT code they also relax the atoms, and they correct VASP's stress for its cutoff."}, "notes": ["VASP strained the relaxed crystal, in optB88-vdW."], "values": {"bulk_modulus_in_GPa": 144, "shear_modulus_in_GPa": 79, "Young's_modulus_in_GPa": 201}, "structure": {"cell": {"a": 12.123}, "sites": [["Ca", "24c", 0.125, 0, 0.25], ["Fe", "16a", 0, 0, 0], ["Si", "24d", 0.375, 0, 0.25], ["O", "96h", 0.0392, 0.0501, 0.6559]], "relaxed_in": "optB88-vdW", "starting_structure": "a measured one from the Crystallography Open Database"}, "notes_on_the_results": {"notes": ["Elastic constants in GPa (atoms relaxed under strains of about 1%, averaged over magnetic domains): C₁₁ = 260, C₁₂ = 86.6, C₄₄ = 75.0.", "A polycrystal, by Hill's mean: bulk modulus 144 GPa, shear modulus 79.4 GPa, Young's modulus 201 GPa, Poisson's ratio 0.27."]}, "run_times": {"this_calculation": ["The learned potential PET-OMat, finite-difference Hessian to precondition DFT's relaxation, 5 runs (80 atoms): 22 to 46 s each on 4 vCPUs (AMD EPYC), summing to 3.0 min.", "VASP, optB88-vdW relaxation in a fixed cell for the elastic constants, 5 runs (80 atoms, 4×4×4 k-mesh, spin-polarised): from 1.9 h to 4.0 h (both of those: 3 steps) on 32 vCPUs, summing to 15 h.", "Together these used 468 vCPU-hours."]}}